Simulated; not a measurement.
{"formula": "BiMg2O4", "space_group": "Fd-3m", "property": "electric field gradients and quadrupole couplings", "method": {"name": "r²SCAN", "program": "dft", "known_error": "In our tests on 74 crystals, none a known magnet or with a U, 83 quadrupole couplings lay typically 10% from the measured ones, but small ones can be far off, and in four salts with nearly degenerate d orbitals Fe's Mössbauer splittings were mostly 1.6 to 3 times too large."}, "notes": ["The gradients are for atoms at rest. Vzz is the tensor's principal value of largest size. A coupling is the size of eQVzz/h, for the isotope's tabulated quadrupole moment Q (Stone, IAEA, INDC(NDS)-0833, 2021).", "Spin–orbit coupling is left out, which can move the gradients at and beside Bi. In our tests it moved some heavy elements' by next to nothing, and Bi's in Bi₂Se₃ by over half.", "The gradients are those of the magnetic state, whose order, uneven filling of the orbitals or slight distortion can give a site a gradient or an asymmetry that the structure's symmetry forbids. Where it makes a site's atoms differ, the largest is given. An NQR line leaves out the hyperfine field of that order, which would split it.", "The remaining notes are on the crystal's structure and ground state.", "Without a U, r²SCAN can turn an insulating oxide or halide with moments into a metal.", "r²SCAN can give a metal moments that are too large, or that the real one lacks, and can choose the wrong order."], "caution": "Some of these results are doubtful; see the notes after them.", "structure": {"origin_choice": 2, "cell": {"a": 8.837}, "sites": [["Bi", "8a", 0.125, 0.125, 0.125], ["Mg", "16d", 0.5, 0.5, 0.5], ["O", "32e", 0.2637, 0.2637, 0.2637]], "relaxed_in": "r²SCAN", "starting_structure": "a calculated one from the Open Quantum Materials Database"}, "values": {"sites": {"Bi": {"Vzz_1e21_V_per_m2": null}, "Mg": {"Vzz_1e21_V_per_m2": -0.54, "asymmetry": 0.02, "Vzz_axis": "along ⟨111⟩", "isotope": "25Mg", "quadrupole_coupling_size_MHz": 2.6, "highest_NQR_line_MHz": 0.779}, "O": {"Vzz_1e21_V_per_m2": 9.59, "asymmetry": 0.01, "isotope": "17O", "quadrupole_coupling_size_MHz": 5.94, "highest_NQR_line_MHz": 1.78}}}, "ground_state": {"method": "r²SCAN", "program": "dft", "energy_above_hull_meV_per_atom": 59, "magnetic_order": "antiferromagnetic"}, "notes_on_the_results": {"notes": ["In 10²¹ V/m², Vzz comes out as +0.2 (asymmetry 0.19) at Bi. That isn't given as a value, since this run lacks the harder PAW data that we use for that element.", "Among the atoms of Mg, Vzz lies along 4 different directions.", "At O, a coarser mesh of k-points may change the gradient by up to a quarter, or by 0.04 × 10²¹ V/m² where it is small.", "The remaining notes are on the crystal's structure and ground state.", "By the formula's charges, its Bi has a partly filled s shell, so in the real crystal those ions may split into two valences, and have no moments. In our tests the lowest forms of BaBiO₃, SrBiO₃ and BiO₂ had two Bi sites and no moments."]}, "run_times": {"this_property": ["r²SCAN single point with electric field gradients, 2 runs (28 atoms, spin-polarised): 23 s (150 k-points) and 31 s (294 k-points) on 16 vCPUs (AMD EPYC)."]}}